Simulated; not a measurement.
{"material": "amorphous Hf₆₈Al₃₂ oxynitride with 15% N", "family": "amorphous high-κ oxides", "design": {"base": "Hf", "second": "Al", "second_percent": 32, "third": null, "third_percent": 0, "fourth": null, "fourth_percent": 0, "nitrogen": 15}, "nominal_atomic_percent": {"Al": 11.8, "Hf": 25.08, "N": 9.47, "O": 53.65}, "method": "One cell of this glass, which learned potentials quenched from the melt and DFT then relaxed. One cell's values scatter about the glass's. Springs kept the hot anions from pairing. So fast a quench leaves more disorder than a real glass has, and the composition may really crystallise or unmix. VASP then calculated the cells in r²SCAN+rVV10 at one k-point, without spin. A cell counts as relaxed if no force is over 0.15 eV/Å. A learned potential proposes how the ions follow a strain or a field, and directions in which it slides are pinned. That can leave one cell's modulus a fifth too high. The moduli are Voigt's averages, an upper bound. Neighbours are counted within 1.32 times the cation's usual distance to its three nearest anions, and their means are over the cations. The mean bond length averages each kind of bond's median. The formation energy is from the elements' crystals and molecules, whose runs had their own cutoff and k-meshes, with no correction. The electrons' responses are plain r²SCAN's. The spectrum is of independent electrons on a finer mesh, with the empty bands raised by HSE06's shift. Tauc's line is fitted where α is 30,000 to 200,000 per cm, and no gap is given where it ends well below the cells' lowest transitions. The index is at 633 nm, from ε∞ in a finite field, with that spectrum's dispersion.", "check_against_measurements": {"summary": "Against measurements on dense films and bulk glasses of oxides and oxynitrides, this method's mean error, and its root-mean-square error in a change, were: density 1% low and 5% (45 cases); Young's modulus 18% low and 21% (29 cases); index 1% high and 3% (34 cases); dielectric constant κ 3% low and 37% (76 cases); Tauc gap 13% low and 23% (31 cases, and 1 with no value). Over amorphous materials of all sorts, they were 1% high and 2% for 50 bond lengths, and 1% high and 13% for 53 coordination numbers. No formation energy or thermal conductivity was compared.", "properties": {"density": {"bar": "met", "least_change_taken_as_resolved": "12%"}, "Young's modulus": {"bar": "missed, with an error in a change of 21% (23% among films), against a bar of 11% and 64% for predicting no change", "least_change_taken_as_resolved": "26%"}, "refractive index": {"bar": "missed, with an error in a change of 4.1% among films, against a bar of 3.5% and 19% for predicting no change", "least_change_taken_as_resolved": "7%"}, "dielectric constant κ": {"bar": "missed, with an error in a change of 37% (45% among films), against a bar of 15% and 90% for predicting no change", "least_change_taken_as_resolved": "57%"}, "Tauc gap": {"bar": "missed, with an error in a change of 23%, against a bar of 9% and 39% for predicting no change", "least_change_taken_as_resolved": "26%"}, "mean bond length": {"bar": "missed, with an error in a change of 2.7% among films, against a bar of 2% and 22% for predicting no change", "least_change_taken_as_resolved": "4%"}, "mean coordination number": {"bar": "missed, with an error in a change of 13% (15% among films), against a bar of 10% and 69% for predicting no change", "least_change_taken_as_resolved": "17%"}}}, "atoms_in_the_cell": {"Al": 11, "Hf": 25, "N": 9, "O": 53}, "density_g_per_cm3": 8.357, "youngs_modulus_gpa": 154.486, "mean_coordination": 5.778, "mean_bond_length_angstrom": 2.045, "formation_energy_ev_per_atom": -3.256, "static_dielectric_constant": 19.728, "refractive_index": 2.129, "tauc_gap_ev": 4.408, "bulk_modulus_gpa": 142.549, "shear_modulus_gpa": 58.545, "electronic_dielectric_constant": 4.371, "hse06_gap_between_levels_at_gamma_ev": 3.908, "failures": [], "structure_from_the_learned_potential": {"cubic_cell_side_angstrom": 10.44, "positions_angstrom": {"Al": [[3.124, 1.148, 3.974], [3.106, 6.143, 10.308], [0.9, 4.125, 7.951], [0.734, 4.727, 0.664], [7.715, 8.769, 4.166], [6.0, 5.333, 9.575], [0.035, 8.261, 8.115], [8.958, 10.114, 2.145], [9.112, 0.114, 9.84], [9.605, 2.824, 6.084], [9.354, 2.261, 3.583]], "Hf": [[0.727, 8.721, 4.581], [6.886, 3.188, 1.26], [6.577, 8.804, 10.09], [8.667, 5.714, 3.184], [6.536, 4.239, 6.599], [3.577, 3.153, 1.171], [2.801, 6.706, 2.964], [5.646, 1.004, 7.882], [4.317, 0.086, 1.189], [4.301, 9.426, 5.634], [9.673, 6.147, 6.054], [6.922, 7.391, 6.69], [3.581, 3.641, 8.592], [5.935, 6.794, 1.975], [8.557, 0.112, 6.75], [1.428, 3.818, 3.795], [1.25, 8.221, 0.704], [1.085, 1.071, 0.951], [8.854, 6.035, 9.807], [1.515, 0.834, 6.772], [2.896, 6.531, 6.439], [3.224, 9.396, 8.789], [6.515, 1.347, 4.273], [8.851, 2.8, 9.098], [4.303, 4.504, 4.441]], "N": [[6.87, 6.814, 0.019], [5.382, 3.006, 7.89], [3.73, 0.326, 7.221], [1.571, 6.261, 1.324], [10.253, 4.387, 9.399], [2.271, 5.436, 4.702], [2.534, 9.941, 0.37], [7.801, 5.722, 5.38], [6.465, 0.452, 6.123]], "O": [[9.465, 5.51, 1.259], [10.308, 9.8, 0.813], [2.277, 10.436, 4.966], [10.357, 1.46, 9.831], [6.587, 8.756, 8.102], [5.061, 10.266, 9.688], [5.466, 8.905, 1.447], [3.236, 4.439, 2.656], [5.201, 4.133, 0.414], [9.286, 9.528, 8.4], [1.707, 8.505, 2.744], [4.332, 5.619, 9.078], [3.296, 2.02, 10.006], [2.224, 5.222, 7.786], [5.291, 1.909, 1.687], [8.538, 1.712, 5.128], [9.539, 9.111, 3.477], [7.686, 2.492, 2.965], [4.675, 0.323, 3.926], [3.084, 2.762, 4.594], [2.95, 7.985, 4.86], [7.426, 10.276, 3.244], [10.44, 10.123, 5.891], [10.198, 6.78, 4.22], [0.834, 7.531, 6.59], [7.97, 9.816, 0.573], [1.968, 2.709, 7.668], [10.023, 1.685, 7.368], [8.135, 2.004, 0.352], [6.639, 5.767, 7.923], [0.513, 2.3, 4.871], [1.37, 9.696, 8.097], [8.392, 8.602, 5.841], [0.029, 4.364, 6.427], [7.545, 4.299, 9.869], [7.742, 0.944, 8.559], [2.493, 7.617, 9.524], [2.818, 1.329, 2.254], [6.947, 5.004, 2.319], [2.512, 4.418, 10.287], [5.864, 3.277, 4.856], [8.993, 6.917, 7.799], [5.985, 8.336, 5.127], [4.062, 6.765, 1.229], [8.232, 3.408, 7.189], [4.621, 5.371, 6.218], [3.965, 8.097, 7.251], [9.781, 4.033, 3.629], [10.301, 7.525, 9.781], [7.573, 7.465, 2.985], [1.174, 3.222, 1.655], [10.027, 1.135, 2.427], [4.793, 6.27, 3.586]]}}, "structure_relaxed_by_dft": {"cubic_cell_side_angstrom": 10.444, "positions_angstrom": {"Al": [[3.126, 1.145, 3.956], [3.103, 6.145, 10.305], [0.903, 4.118, 7.951], [0.728, 4.724, 0.668], [7.712, 8.767, 4.164], [5.998, 5.336, 9.568], [0.039, 8.275, 8.122], [8.973, 10.12, 2.156], [9.107, 0.129, 9.848], [9.605, 2.813, 6.093], [9.346, 2.263, 3.58]], "Hf": [[0.729, 8.712, 4.582], [6.881, 3.197, 1.248], [6.591, 8.817, 10.092], [8.664, 5.712, 3.193], [6.543, 4.239, 6.595], [3.569, 3.165, 1.185], [2.789, 6.701, 2.961], [5.646, 1.002, 7.879], [4.323, 0.105, 1.16], [4.291, 9.437, 5.622], [9.674, 6.147, 6.069], [6.888, 7.404, 6.687], [3.584, 3.637, 8.605], [5.928, 6.8, 1.98], [8.551, 0.093, 6.758], [1.433, 3.811, 3.831], [1.253, 8.236, 0.705], [1.088, 1.082, 0.946], [8.859, 6.043, 9.807], [1.498, 0.853, 6.74], [2.905, 6.536, 6.464], [3.209, 9.409, 8.772], [6.516, 1.357, 4.261], [8.845, 2.8, 9.1], [4.317, 4.512, 4.446]], "N": [[6.868, 6.817, 0.015], [5.395, 3.014, 7.904], [3.717, 0.334, 7.207], [1.558, 6.266, 1.324], [10.257, 4.391, 9.403], [2.284, 5.436, 4.73], [2.54, 9.95, 0.36], [7.802, 5.729, 5.386], [6.473, 0.457, 6.119]], "O": [[9.462, 5.49, 1.268], [10.324, 9.813, 0.815], [2.279, 10.435, 4.95], [10.353, 1.471, 9.84], [6.614, 8.78, 8.096], [5.062, 10.26, 9.676], [5.466, 8.908, 1.428], [3.233, 4.452, 2.672], [5.195, 4.142, 0.402], [9.284, 9.531, 8.419], [1.719, 8.515, 2.739], [4.327, 5.617, 9.071], [3.32, 2.009, 10.022], [2.228, 5.209, 7.786], [5.291, 1.929, 1.703], [8.544, 1.712, 5.12], [9.55, 9.102, 3.473], [7.693, 2.507, 2.952], [4.683, 0.331, 3.928], [3.106, 2.757, 4.579], [2.938, 7.982, 4.87], [7.442, 10.285, 3.252], [10.439, 10.106, 5.896], [10.207, 6.778, 4.226], [0.841, 7.525, 6.613], [7.989, 9.804, 0.592], [1.968, 2.699, 7.679], [10.015, 1.672, 7.376], [8.122, 1.983, 0.348], [6.641, 5.765, 7.921], [0.55, 2.28, 4.932], [1.36, 9.702, 8.095], [8.386, 8.595, 5.841], [0.018, 4.356, 6.439], [7.545, 4.298, 9.873], [7.739, 0.94, 8.571], [2.496, 7.619, 9.515], [2.822, 1.333, 2.238], [6.941, 5.009, 2.322], [2.514, 4.42, 10.305], [5.879, 3.283, 4.851], [8.994, 6.917, 7.811], [5.992, 8.353, 5.1], [4.055, 6.76, 1.228], [8.227, 3.385, 7.187], [4.64, 5.395, 6.213], [4.005, 8.11, 7.245], [9.787, 4.024, 3.672], [10.305, 7.527, 9.79], [7.585, 7.466, 2.977], [1.173, 3.218, 1.662], [10.036, 1.14, 2.438], [4.79, 6.279, 3.588]]}}, "run_times": ["melt and quench on the learned potential PET-MAD-S 1.6 (with VASP's single points, to correct its pressure), 6 runs (98 to 103 atoms): 7,847 to 13,121 s each on 4 vCPUs (AMD EPYC).", "r²SCAN+rVV10 relaxation in VASP, 6 runs (98 to 103 atoms): 243 to 602 s each on 16 vCPUs (AMD EPYC, Intel Xeon).", "r²SCAN response to a field in VASP, 4 runs (98 to 103 atoms): 795 to 2,200 s each on 16 vCPUs (AMD EPYC, Intel Xeon).", "r²SCAN+rVV10 force constants in VASP, 4 runs (98 to 103 atoms): 491 to 760 s each on 16 vCPUs (AMD EPYC, Intel Xeon).", "r²SCAN+rVV10 elastic constants in VASP, 6 runs (98 to 103 atoms): 1,029 to 1,811 s each on 16 vCPUs (AMD EPYC).", "HSE06 levels in VASP, 4 runs (98 to 103 atoms): 199 to 276 s each on 16 vCPUs (AMD EPYC).", "r²SCAN optical spectrum in VASP, 4 runs (98 to 103 atoms): 544 to 1,051 s each on 16 vCPUs (AMD EPYC, Intel Xeon)."]}